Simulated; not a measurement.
{"formula": "LiScIn4S8", "space_group": "R3m", "property": "effective masses", "method": {"name": "r²SCAN without spin–orbit coupling or phonons, as the bare bands' conductivity masses, averaged over each edge's carriers at 300 K", "program": "The DFT code and BoltzTraP2 26.3.1", "known_error": "In our tests against HSE06 with spin–orbit coupling, r²SCAN's mean masses were 8% off for the electrons of 12 semiconductors and 13% off for the holes of nine, which were mostly too light."}, "notes": ["A carrier's mass is the harmonic mean over directions.", "The distance to the next band is the least at one k-point, among the states within 0.1 eV of the edge.", "The remaining notes are on the crystal's structure and ground state.", "The gap in r²SCAN is typically 20 to 30% too narrow, by our tests."], "structure": {"cell": {"a": 7.642, "c": 18.596}, "sites": [["Li", "3a", 0, 0, 0], ["Sc", "3a", 0, 0, 0.3671], ["In", "3a", 0, 0, 0.7525], ["In", "9b", 0.1587, 0.8413, 0.2116], ["S", "3a", 0, 0, 0.1318], ["S", "3a", 0, 0, 0.6167], ["S", "9b", 0.1537, 0.8463, 0.4604], ["S", "9b", 0.1738, 0.8262, 0.9588]], "relaxed_in": "r²SCAN", "starting_structure": "a calculated one from the Alexandria database"}, "values": {"electron_mass_mₑ": 0.19, "electron_masses_by_direction_mₑ": {"in the ab plane": 0.2, "along c": 0.17}, "electron_density_of_states_mass_mₑ": 0.18, "effective_density_of_conduction_states_at_300_K_per_cm3": 2e+18, "conduction_bottom_at": "Γ", "distance_to_the_next_conduction_band_eV": 0.62, "hole_mass_mₑ": 1.8, "hole_masses_by_direction_mₑ": {"in the ab plane": 1.5, "along c": 3.0}, "hole_density_of_states_mass_mₑ": 2.9, "effective_density_of_valence_states_at_300_K_per_cm3": 1.2e+20, "valence_top_at": "Γ", "distance_to_the_next_valence_band_eV": 0.0}, "ground_state": {"method": "r²SCAN", "program": "dft", "energy_above_hull_meV_per_atom": 12, "magnetic_order": "none"}, "run_times": {"this_property": ["r²SCAN single point with band energies (14 atoms, 3×3×3 k-mesh, bands at 32 k-points): 26 s on 4 vCPUs (Intel Xeon).", "r²SCAN single point with band energies, 5 runs (14 atoms, 3×3×3 k-mesh): from 18 s (bands at 156 k-points) to 29 s (bands at 320 k-points) on 16 vCPUs, summing to 2.0 min.", "BoltzTraP2, band interpolation and Boltzmann transport (14 atoms, 9 bands, 604 irreducible k-points): 19 s on 4 vCPUs (Intel Xeon).", "Together these used 35 vCPU-minutes."]}}